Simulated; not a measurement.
{"formula": "BaPtAuIn", "space_group": "R3m", "property": "relaxed structure and formation energy", "method": {"name": "r²SCAN", "program": "our DFT code", "known_error": "On alloys and other crystals with few anions or none in our tests, it missed measured formation enthalpies by 0.05 eV per atom and volumes by 1.5% on average. Its competing phases and elements may have used any of our builds. Put on one zero, their energies agreed within 0.13 meV per atom in nine of ten, but about one magnetic run in fifty ended in another state."}, "notes": ["A learned potential took the relaxation's first steps, and DFT finished it. No distortion of lower symmetry was looked for, except any that an order of spins or orbitals brings, so the crystal may be unstable against one.", "The values with spin–orbit coupling rest on a further run, with no atom moved. All the others leave it out. In our tests on six compounds, our DFT code and VASP differed by 0.01 eV per atom on average in the coupling's effect on the formation energy.", "The hull is built from a list of measured and predicted phases of these elements, in the same method. Most of those were relaxed by a learned potential and then loosely by DFT, which in a few left the potential's cell as it was.", "In our tests the cohesive energies of 22 transition metals missed by 0.4 eV per atom on average, and a compound carries its elements' errors in proportion.", "The states at the Fermi level are averaged over about 0.1 eV.", "The formation energy is relative to bcc Ba, fcc Pt, fcc Au and tetragonal In.", "Our list of phases has no other structure of this formula, so none was compared."], "structure": {"cell": {"a": 4.706, "c": 16.715}, "sites": [["Ba", "3a", 0, 0, 0], ["Pt", "3a", 0, 0, 0.1977], ["Au", "3a", 0, 0, 0.798], ["In", "3a", 0, 0, 0.513]], "relaxed_in": "r²SCAN", "before_relaxation": {"source": "a calculated one from the Alexandria database", "space_group": "R3m", "cell": {"a": 4.759, "c": 16.748}, "sites": [["Ba", "3a", 0, 0, 0], ["Pt", "3a", 0, 0, 0.1979], ["Au", "3a", 0, 0, 0.7977], ["In", "3a", 0, 0, 0.5155]]}}, "values": {"formation_energy_eV_per_atom": -0.724, "energy_above_hull_meV_per_atom": 76, "cohesive_energy_eV_per_atom": 4.11, "band_gap_eV": 0.0, "states_at_fermi_level_per_eV_per_atom": 0.48, "unenhanced_sommerfeld_coefficient_mJ_per_K2_per_mol_of_atoms": 1.12, "density_g_per_cm3": 10.01, "volume_Å3_per_atom": 26.72, "magnetic_order": "none", "formation_energy_with_spin_orbit_eV_per_atom": -0.704, "band_gap_with_spin_orbit_eV": 0.0, "states_at_fermi_level_with_spin_orbit_per_eV_per_atom": 0.49, "dimensions_of_bonding": 3, "is_polar": true, "nearest_neighbours_Å": {"Pt–In": 2.73, "Au–In": 2.83, "Ba–Pt": 3.3}, "neighbours": {"Ba": "4 Pt (1 at 3.30 and 3 at 3.54 Å), 4 Au (1 at 3.38 and 3 at 3.49 Å) and 3 In at 3.74 Å", "Pt": "3 In at 2.73 Å, 3 Au at 2.93 Å and 4 Ba (1 at 3.30 and 3 at 3.54 Å)", "Au": "3 In at 2.83 Å, 3 Pt at 2.93 Å and 4 Ba (1 at 3.38 and 3 at 3.49 Å)", "In": "3 Pt at 2.73 Å, 3 Au at 2.83 Å and 3 Ba at 3.74 Å"}, "lowest_mixture_of_other_formulas": [{"formula": "Ba4Pt9In13", "space_group": "P-6m2", "share_of_atoms": 0.5, "formation_energy_eV_per_atom": -0.765, "structure_is_by_analogy": true}, {"formula": "BaAu2", "space_group": "P6/mmm", "share_of_atoms": 0.375, "formation_energy_eV_per_atom": -0.816, "structure_is_from": "the Materials Project"}, {"formula": "Ba2Pt3", "space_group": "Cmce", "share_of_atoms": 0.096, "formation_energy_eV_per_atom": -0.903, "structure_is_from": "OQMD"}, {"formula": "BaPt2", "space_group": "Fd-3m", "share_of_atoms": 0.029, "formation_energy_eV_per_atom": -0.863, "structure_is_from": "the Materials Project"}], "energy_above_that_mixture_meV_per_atom": 76}, "notes_on_the_results": {"notes": ["No lower state came from starting with parallel or opposed spins."]}, "run_times": {"relaxation_and_ground_state": ["The learned potential PET-MAD, first guess at the structure, which DFT may not use (4 atoms): 11 s on 4 vCPUs (Intel Xeon).", "Our DFT code, r²SCAN single point, 8 runs: from 7 s (4 atoms, 320 k-points, light settings) to 44 s (8 atoms, 160 k-points, spin-polarised, light settings) on 4 vCPUs (Intel Xeon), summing to 2.5 min.", "Our DFT code, r²SCAN single point (8 atoms, 200 k-points, spin-polarised, light settings): 12 s on 16 vCPUs (AMD EPYC).", "Our DFT code, r²SCAN relaxation (4 atoms, 432 k-points, 5 steps): 19 s on 4 vCPUs (Intel Xeon).", "Our DFT code, r²SCAN relaxation (4 atoms, 1,960 k-points, 5 steps): 18 s on 16 vCPUs (Intel Xeon).", "Our DFT code, r²SCAN single point with band energies (4 atoms, 500 k-points, bands at 208 k-points): 21 s on 4 vCPUs (Intel Xeon).", "Our DFT code, r²SCAN single point with density of states (4 atoms, 1,600 k-points): 42 s on 4 vCPUs (Intel Xeon).", "Our DFT code, r²SCAN+SOC single point with density of states (4 atoms, 1,600 k-points): 28 s on 16 vCPUs (AMD EPYC).", "Together these used 32 vCPU-minutes."]}}